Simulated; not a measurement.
{"formula": "Nb2FeCo9", "space_group": "P4/mmm", "property": "Bader charges", "method": {"name": "r²SCAN, with Bader's analysis of the density", "program": "our DFT code", "known_error": "In our tests on over 100 crystals, our DFT code's and VASP's mean charges of an element differed by 0.01 e in the median, and by about 0.3 e at most, in perchlorates, where our DFT code's match a calculation with all the electrons."}, "notes": ["Sites are numbered by element in the order of the structure's list, and are given only where an element's atoms differ by 0.05 e or more.", "A Bader charge is not an oxidation state: in a salt it's usually smaller, and in an alloy it also counts how the atoms share the space.", "Our own script averages the atoms' charges, and gives any maximum of the density on a bond between two like atoms of a non-metal or metalloid to those atoms.", "Electrons between the atoms, as in an electride, count as an atom's unless the density has a maximum there.", "The remaining notes are on the crystal's structure and ground state.", "r²SCAN puts the magnetic metals Cr, Fe and Co too low in energy beside many of their compounds, so one that has been made can seem unstable, most of all where that element is among its competing phases.", "r²SCAN can give a metal moments that are too large, or that the real one lacks, and can choose the wrong order."], "structure": {"cell": {"a": 3.595, "c": 10.849}, "sites": [["Nb", "2g", 0, 0, 0.3352], ["Fe", "1a", 0, 0, 0], ["Co", "1c", 0.5, 0.5, 0], ["Co", "2e", 0, 0.5, 0.5], ["Co", "2h", 0.5, 0.5, 0.332], ["Co", "4i", 0, 0.5, 0.157]], "relaxed_in": "r²SCAN", "starting_structure": "a calculated one from the Alexandria database"}, "values": {"mean_charges_e": {"Nb": 1.18, "Fe": 0.31, "Co": -0.3}, "charges_of_unlike_sites_e": {"Co1": -0.11, "Co2": -0.43, "Co3": -0.42, "Co4": -0.21}, "mean_basin_volumes_Å3": {"Nb": 12.2, "Fe": 10.5, "Co": 11.7}}, "ground_state": {"method": "r²SCAN", "program": "our DFT code", "energy_above_hull_meV_per_atom": 84, "magnetic_order": "ferromagnetic"}, "run_times": {"this_property": ["Our DFT code, r²SCAN single point with Bader charges (12 atoms, 588 k-points, spin-polarised): 40 s on 16 vCPUs (AMD EPYC)."]}}